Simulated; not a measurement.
{"formula": "Ni8InSn2", "space_group": "Immm", "property": "Bader charges", "method": {"name": "r²SCAN, with Bader's analysis of the density", "program": "our DFT code", "known_error": "In our tests on over 100 crystals, our DFT code's and VASP's mean charges of an element differed by 0.01 e in the median, and by about 0.3 e at most, in perchlorates, where our DFT code's match a calculation with all the electrons."}, "notes": ["Sites are numbered by element in the order of the structure's list, and are given only where an element's atoms differ by 0.05 e or more.", "A Bader charge is not an oxidation state: in a salt it's usually smaller, and in an alloy it also counts how the atoms share the space.", "Our own script averages the atoms' charges, and gives any maximum of the density on a bond between two like atoms of a non-metal or metalloid to those atoms.", "Electrons between the atoms, as in an electride, count as an atom's unless the density has a maximum there.", "The values leave out spin–orbit coupling."], "caution": "The crystal's structure or ground state is in some doubt; see the notes after the results.", "structure": {"cell": {"a": 3.652, "b": 7.326, "c": 11.026}, "sites": [["Ni", "4g", 0, 0.2435, 0], ["Ni", "4i", 0, 0, 0.1737], ["Ni", "8l", 0, 0.2538, 0.3295], ["In", "2b", 0, 0.5, 0.5], ["Sn", "4j", 0.5, 0, 0.3472]], "relaxed_in": "r²SCAN", "starting_structure": "a calculated one from the Alexandria database"}, "values": {"mean_charges_e": {"Ni": -0.19, "In": 0.48, "Sn": 0.51}, "charges_of_unlike_sites_e": {"Ni1": -0.22, "Ni2": -0.18, "Ni3": -0.17}, "mean_basin_volumes_Å3": {"Ni": 12.4, "In": 14.2, "Sn": 17.2}}, "ground_state": {"method": "r²SCAN", "program": "our DFT code", "energy_above_hull_meV_per_atom": 90, "magnetic_order": "ferromagnetic", "kind_of_order_is_decided_in_this_method": false}, "notes_on_the_results": {"notes": ["The remaining notes are on the crystal's structure and ground state.", "The magnetic order is undecided, since the lowest states are too close to rank with confidence. DFT often gives a metal weak moments that the real one lacks, so this one's may not be real."]}, "run_times": {"this_property": ["Our DFT code, r²SCAN single point with Bader charges (11 atoms, 675 k-points, spin-polarised): 3.0 min on 16 vCPUs (Intel Xeon)."]}}